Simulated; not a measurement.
{"material": "amorphous SiO₂/largely crystalline HfO₂ with an oxide layer of 75% B and 25% In", "family": "dipole layers between amorphous silica and largely crystalline hafnia", "design": {"dopant": "B", "codopant": "In", "share": 25}, "added_cations_1e14_per_cm2": {"B": 5.44, "In": 1.81}, "method": "Learned potentials made this structure. NEP89 quenched the two films, and PET-MAD relaxed them, and then, with every mass set to 25 u, melted the middle of the stack at 5000 K, held it at 3200 K for 4.5 ps, cooled it to 1400 K in 9 ps and then to 100 K, and relaxed it. r²SCAN at 500 eV (PAW, Γ point, dipole correction) then relaxed it for up to 12 steps, towards 0.12 eV/Å. Atoms tagged 0 stayed where the potentials put them, and those tagged 2 moved as one body. The undoped stacks' and crystalline oxides' values were calculated beforehand in the DFT code, with the same PAW files. A threshold shift is the vacuum step of a blank, which is the same stack with a layer of HfO₂, less this stack's.", "check_against_measurements": "This method missed its check: for six elements, differences between mean shifts were 0.32 V off, where 0.25 was allowed and predicting no change gives 0.44. That supports a large change's direction, and not its size. The other quantities are unchecked. No measured shift was compared for B. No measured shift was compared for In.", "limits": "There is no silicon channel, gate metal or fixed charge, and the layer was put at the interface by hand. The potentials have no explicit long-range electrostatics. PET-MAD's energies favour large dipoles more than r²SCAN's do, so it probably exaggerates differences between layers. The slab's free faces can set its gap. The melt's height is fixed by an assumed volume for each oxide, which the added thickness mostly repeats.", "note": "This is one small glass. Its step scatters from glass to glass by 0.6 to 1.2 V, depending on the layer, so only the mean of many is a prediction. A state's shares are as the DFT code divides it among the atoms, and another division would give other shares.", "zero_of_the_shifts": "The blank only adds HfO₂ to HfO₂, which should shift nothing, yet its vacuum step lies 0.26 ± 0.05 V from that of the stack with no layer, for an unknown cause. So the zero of these shifts is unsure by about that much, and those from the blank were mostly more negative than the measured ones. This layer's mean shift is negative from the blank and positive from the stack with no layer, so the calculation doesn't show which way it moves a threshold.", "threshold_shift_of_all_cells_V": {"mean": -0.153, "standard_error": 0.076, "cells": 126, "mean_from_the_stack_with_no_layer": 0.111}, "r2SCAN": {"vacuum_step_hafnia_less_silica_eV": -1.357, "slab_gap_eV": 4.036, "highest_filled_state_shares": {"O": 0.95, "Si": 0.0, "Hf": 0.05, "B": 0.0, "In": 0.0}, "lowest_empty_state_shares": {"O": 0.55, "Si": 0.03, "Hf": 0.06, "B": 0.03, "In": 0.32}, "threshold_shift_V": 0.609, "largest_force_left_eV_per_angstrom": 0.193, "dopants": {"B": {"effective_coordination_number": 2.96, "oxygen_bond_angstrom": 1.372, "share_of_its_oxygens_on_Si": 0.0, "share_of_its_oxygens_on_Hf": 0.82}, "In": {"effective_coordination_number": 5.13, "oxygen_bond_angstrom": 2.147, "share_of_its_oxygens_on_Si": 0.33, "share_of_its_oxygens_on_Hf": 0.33}}, "Si_O_Si_bridges": 46, "oxygens_on_one_Si": 4, "O_O_bonds": 0}, "structure_from_the_learned_potentials": {"cell_angstrom": [10.5, 10.5, 29.0], "elements": "O Si Si O Si Si O O O O O O O O Si Si O Si O O Si O Si O O O O O O O O O Si Si Si Si O Si O O O O O O O O O Si Si Si O O Si O Si Si Si O O Si O Si O O O O O O O O Si O O O O Hf O Hf Hf O O Hf O O Hf O O O O O O O O O Hf O O O O Hf Hf O Hf Hf Hf O O Hf O Hf O O Hf Hf Hf O Hf O Hf Hf O Hf O O O O O O O O O O O O Hf O O Hf O O Hf Hf O O B B O O O B B O O O O In B O O O In O O B", "tags": "00111101010010011110101010000111100000111001111110000100010111100000100121211221211121122222111212121221122221222221121211111112212111122221121211111111111111111111", "positions_angstrom": [[3.792, 8.636, 7.817], [7.759, 6.128, 6.084], [9.701, 1.083, 9.547], [7.995, 9.346, 11.85], [10.483, 8.743, 9.084], [1.273, 8.9, 11.964], [2.529, 9.743, 5.888], [3.926, 5.304, 9.978], [0.84, 8.974, 7.692], [9.676, 7.337, 9.155], [9.82, 1.981, 8.22], [0.315, 0.647, 6.2], [0.935, 8.812, 10.376], [5.934, 2.507, 5.794], [5.158, 8.145, 8.559], [6.7, 10.255, 11.739], [7.941, 3.557, 12.008], [3.215, 1.065, 9.265], [4.132, 1.617, 12.837], [5.305, 6.587, 8.176], [0.642, 1.382, 12.116], [7.894, 6.068, 7.695], [4.635, 5.306, 11.433], [7.062, 10.428, 5.748], [6.434, 3.0, 9.881], [6.581, 5.103, 5.636], [7.075, 1.338, 7.946], [5.059, 8.904, 5.511], [7.426, 7.683, 5.675], [4.938, 8.25, 10.142], [2.868, 8.553, 12.048], [6.239, 0.336, 10.287], [7.318, 4.168, 10.619], [0.003, 4.905, 6.223], [1.467, 10.311, 6.973], [2.9, 5.617, 6.017], [6.392, 8.9, 7.816], [5.436, 4.038, 6.102], [3.927, 4.032, 12.125], [4.47, 6.535, 12.431], [8.505, 1.544, 10.54], [0.161, 3.307, 6.07], [8.515, 2.015, 5.897], [6.236, 5.243, 11.118], [1.12, 10.42, 12.566], [0.497, 1.339, 10.492], [3.085, 2.309, 10.314], [8.309, 1.996, 12.101], [6.102, 1.545, 9.201], [7.073, 1.446, 6.328], [10.377, 5.223, 7.822], [4.625, 1.343, 8.526], [3.629, 8.592, 6.182], [8.556, 4.885, 9.835], [6.535, 8.962, 6.177], [9.963, 1.967, 6.6], [4.356, 5.309, 8.441], [1.706, 2.528, 12.507], [9.2, 5.596, 5.502], [3.226, 2.605, 11.914], [3.372, 10.305, 10.27], [4.079, 9.171, 11.18], [9.489, 10.032, 9.15], [1.372, 5.433, 5.549], [4.016, 4.548, 5.43], [2.956, 5.472, 7.643], [5.168, 4.098, 7.717], [2.117, 0.875, 8.047], [9.707, 1.698, 12.846], [3.246, 7.139, 5.61], [9.157, 5.873, 8.675], [7.007, 1.13, 12.683], [4.305, 7.47, 23.57], [4.851, 3.931, 14.693], [0.808, 10.284, 23.525], [5.254, 0.868, 17.611], [4.288, 8.841, 19.991], [0.807, 3.664, 22.035], [4.308, 8.916, 22.048], [0.309, 7.983, 12.836], [6.059, 5.079, 21.553], [2.391, 4.977, 19.437], [7.631, 6.365, 19.536], [1.78, 4.77, 15.569], [4.306, 3.664, 22.037], [0.703, 3.697, 19.932], [2.317, 3.434, 17.911], [6.059, 10.329, 21.563], [0.806, 5.03, 23.51], [7.804, 10.284, 23.524], [7.809, 5.031, 23.51], [2.557, 5.078, 21.554], [3.813, 0.942, 18.861], [0.746, 9.115, 19.946], [2.579, 9.97, 19.323], [7.804, 2.226, 23.566], [10.006, 4.435, 17.617], [7.804, 7.471, 23.568], [5.039, 8.387, 15.386], [6.056, 6.326, 23.14], [5.288, 1.849, 14.419], [4.305, 2.224, 23.568], [0.807, 8.918, 22.05], [0.51, 2.688, 18.306], [6.185, 8.347, 19.421], [2.557, 2.549, 21.753], [9.557, 7.803, 21.758], [7.807, 8.917, 22.049], [9.555, 10.33, 21.568], [6.05, 4.984, 19.214], [6.056, 7.803, 21.757], [2.556, 10.33, 21.566], [9.556, 6.325, 23.14], [9.555, 1.082, 23.149], [2.556, 6.326, 23.14], [0.862, 6.261, 19.62], [9.548, 5.624, 19.346], [0.807, 2.226, 23.564], [9.68, 10.18, 19.325], [6.056, 1.079, 23.147], [0.95, 0.788, 18.681], [10.399, 5.881, 16.055], [5.287, 9.548, 12.267], [2.818, 8.916, 17.664], [9.082, 1.768, 18.884], [5.816, 0.187, 15.528], [9.368, 9.373, 17.524], [9.556, 2.551, 21.754], [4.311, 10.282, 23.522], [4.269, 2.063, 16.212], [4.308, 5.03, 23.51], [3.134, 5.879, 17.852], [5.733, 9.406, 17.83], [7.943, 9.184, 19.913], [4.052, 7.57, 17.068], [9.557, 5.078, 21.552], [6.055, 2.55, 21.754], [7.805, 3.665, 22.035], [2.557, 7.804, 21.758], [4.3, 4.26, 19.936], [3.76, 4.149, 16.535], [2.556, 1.081, 23.148], [5.438, 6.812, 18.382], [0.807, 7.47, 23.569], [6.218, 4.116, 14.753], [7.847, 2.399, 18.985], [7.894, 6.678, 13.245], [7.027, 8.949, 14.402], [9.16, 5.212, 14.696], [6.002, 9.373, 15.174], [2.336, 6.036, 15.418], [1.482, 7.066, 15.536], [3.714, 6.148, 15.488], [5.505, 4.313, 17.438], [9.628, 6.979, 17.666], [8.969, 8.472, 13.507], [8.03, 5.712, 14.188], [6.746, 1.817, 18.477], [7.775, 3.669, 19.615], [9.418, 7.851, 15.587], [5.818, 7.258, 13.676], [6.738, 5.393, 14.711], [6.945, 2.982, 14.691], [9.432, 8.173, 16.928]]}, "structure_after_r2SCAN": {"cell_angstrom": [10.5, 10.5, 29.0], "elements": "O Si Si O Si Si O O O O O O O O Si Si O Si O O Si O Si O O O O O O O O O Si Si Si Si O Si O O O O O O O O O Si Si Si O O Si O Si Si Si O O Si O Si O O O O O O O O Si O O O O Hf O Hf Hf O O Hf O O Hf O O O O O O O O O Hf O O O O Hf Hf O Hf Hf Hf O O Hf O Hf O O Hf Hf Hf O Hf O Hf Hf O Hf O O O O O O O O O O O O Hf O O Hf O O Hf Hf O O B B O O O B B O O O O In B O O O In O O B", "tags": "00111101010010011110101010000111100000111001111110000100010111100000100121211221211121122222111212121221122221222221121211111112212111122221121211111111111111111111", "positions_angstrom": [[3.792, 8.636, 7.817], [7.759, 6.128, 6.084], [9.734, 1.059, 9.532], [8.004, 9.252, 11.785], [10.491, 8.728, 9.072], [1.293, 8.798, 11.92], [2.529, 9.743, 5.888], [3.925, 5.321, 9.972], [0.84, 8.974, 7.692], [9.671, 7.334, 9.158], [9.82, 1.981, 8.22], [0.315, 0.647, 6.2], [0.984, 8.796, 10.326], [5.934, 2.507, 5.794], [5.158, 8.145, 8.559], [6.732, 10.18, 11.654], [7.958, 3.515, 12.013], [3.21, 1.077, 9.262], [4.261, 1.656, 12.617], [5.305, 6.587, 8.176], [0.668, 1.269, 12.114], [7.894, 6.068, 7.695], [4.594, 5.305, 11.439], [7.062, 10.428, 5.748], [6.438, 2.965, 9.894], [6.581, 5.103, 5.636], [7.075, 1.338, 7.946], [5.059, 8.904, 5.511], [7.426, 7.683, 5.675], [4.957, 8.28, 10.14], [2.895, 8.531, 12.024], [6.296, 0.291, 10.221], [7.317, 4.139, 10.627], [0.003, 4.905, 6.223], [1.467, 10.311, 6.973], [2.9, 5.617, 6.017], [6.392, 8.9, 7.816], [5.436, 4.038, 6.102], [3.746, 4.113, 12.131], [4.546, 6.57, 12.406], [8.548, 1.542, 10.518], [0.161, 3.307, 6.07], [8.515, 2.015, 5.897], [6.196, 5.144, 11.166], [1.046, 10.284, 12.579], [0.531, 1.258, 10.49], [3.038, 2.367, 10.247], [8.37, 1.964, 12.076], [6.103, 1.53, 9.19], [7.073, 1.446, 6.328], [10.377, 5.223, 7.822], [4.625, 1.343, 8.526], [3.629, 8.592, 6.182], [8.534, 4.888, 9.839], [6.535, 8.962, 6.177], [9.963, 1.967, 6.6], [4.356, 5.309, 8.441], [1.756, 2.377, 12.532], [9.2, 5.596, 5.502], [3.217, 2.623, 11.85], [3.384, 10.345, 10.301], [4.103, 9.191, 11.191], [9.491, 10.014, 9.14], [1.372, 5.433, 5.549], [4.016, 4.548, 5.43], [2.956, 5.472, 7.643], [5.168, 4.098, 7.717], [2.117, 0.875, 8.047], [9.748, 1.656, 12.836], [3.246, 7.139, 5.61], [9.157, 5.873, 8.675], [7.08, 1.052, 12.608], [4.455, 7.362, 23.26], [5.219, 3.726, 14.426], [0.957, 10.176, 23.216], [5.444, 0.751, 17.328], [4.438, 8.753, 19.688], [0.957, 3.556, 21.726], [4.457, 8.808, 21.738], [0.348, 7.78, 12.692], [6.209, 4.971, 21.244], [2.534, 4.779, 19.128], [7.77, 6.265, 19.158], [2.061, 4.676, 15.14], [4.456, 3.555, 21.728], [0.862, 3.519, 19.608], [2.472, 3.237, 17.562], [6.209, 10.221, 21.254], [0.956, 4.921, 23.201], [7.954, 10.175, 23.215], [7.959, 4.922, 23.201], [2.707, 4.97, 21.245], [3.998, 0.831, 18.558], [0.879, 9.007, 19.651], [2.723, 9.906, 19.059], [7.954, 2.118, 23.256], [10.262, 4.371, 17.294], [7.954, 7.362, 23.259], [5.008, 8.278, 15.223], [6.206, 6.218, 22.831], [5.509, 1.652, 14.142], [4.455, 2.116, 23.259], [0.957, 8.809, 21.741], [0.654, 2.543, 17.96], [6.325, 8.216, 19.106], [2.707, 2.441, 21.443], [9.707, 7.695, 21.449], [7.956, 8.809, 21.74], [9.705, 10.221, 21.259], [6.186, 4.89, 18.912], [6.206, 7.694, 21.448], [2.706, 10.222, 21.256], [9.706, 6.216, 22.831], [9.705, 0.974, 22.84], [2.706, 6.217, 22.831], [1.035, 6.081, 19.358], [9.715, 5.506, 19.042], [0.956, 2.118, 23.255], [9.82, 10.071, 19.044], [6.206, 0.97, 22.838], [1.106, 0.676, 18.407], [10.76, 5.813, 15.8], [5.303, 9.618, 12.253], [2.854, 8.827, 17.434], [9.245, 1.671, 18.576], [5.972, -0.008, 15.251], [9.539, 9.26, 17.235], [9.706, 2.442, 21.445], [4.46, 10.174, 23.212], [4.428, 1.887, 15.904], [4.458, 4.921, 23.201], [3.193, 5.663, 17.5], [5.943, 9.318, 17.558], [8.097, 9.062, 19.611], [3.983, 7.427, 16.812], [9.707, 4.97, 21.243], [6.205, 2.442, 21.444], [7.955, 3.557, 21.726], [2.707, 7.696, 21.448], [4.445, 4.12, 19.628], [3.955, 3.917, 16.231], [2.706, 0.972, 22.838], [5.446, 6.68, 18.132], [0.956, 7.362, 23.26], [6.573, 3.824, 14.714], [8.017, 2.309, 18.682], [7.997, 6.41, 13.124], [7.141, 8.524, 14.451], [9.523, 5.094, 14.471], [6.082, 9.145, 15.029], [2.723, 5.879, 15.071], [2.026, 6.99, 15.395], [4.115, 5.877, 15.184], [5.659, 4.131, 17.165], [9.915, 6.883, 17.419], [8.987, 8.259, 13.344], [8.311, 5.491, 14.06], [6.91, 1.719, 18.209], [7.958, 3.585, 19.295], [9.779, 7.722, 15.337], [5.877, 6.772, 13.874], [7.114, 5.106, 14.764], [7.237, 2.662, 14.717], [9.697, 8.058, 16.674]]}, "run_times": ["melt and quench of 2 cells with the learned potential PET-MAD, 64 runs (164 atoms): 2,029 to 5,369 s each on 4 vCPUs (AMD EPYC, Intel Xeon).", "r²SCAN relaxation, 127 runs (164 atoms): 110 to 740 s each on 16 vCPUs (AMD EPYC, Intel Xeon).", "HSE06 single point, 4 runs (164 atoms): 589 to 679 s each on 16 vCPUs (AMD EPYC)."]}